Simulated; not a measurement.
{"formula": "Ba3Ag2Si4", "space_group": "C2/m", "property": "relaxed structure and formation energy", "method": {"name": "r²SCAN", "program": "dft", "known_error": "On alloys and other crystals with few anions or none in our tests, it missed measured formation enthalpies by 0.05 eV per atom and volumes by 1.5% on average. Its competing phases and elements may have used any of our builds. Put on one zero, their energies agreed within 0.13 meV per atom in nine of ten, but about one magnetic run in fifty ended in another state."}, "notes": ["A learned potential took the relaxation's first steps, and DFT finished it. No distortion of lower symmetry was looked for, except any that an order of spins or orbitals brings, so the crystal may be unstable against one.", "The hull is built from a list of measured and predicted phases of these elements, in the same method. Most of those were relaxed by a learned potential and then loosely by DFT, which in a few left the potential's cell as it was.", "In our tests the cohesive energies of 22 transition metals missed by 0.4 eV per atom on average, and a compound carries its elements' errors in proportion.", "The states at the Fermi level are averaged over about 0.1 eV.", "A label such as Ba1 counts that element's sites, in the structure's order.", "The formation energy is relative to bcc Ba, fcc Ag and diamond Si.", "Our list of phases has no other structure of this formula, so none was compared."], "caution": "Some of these results are doubtful; see the notes after them.", "structure": {"cell": {"a": 12.593, "b": 4.271, "c": 9.145, "beta": 94.71}, "sites": [["Ba", "2a", 0, 0, 0], ["Ba", "4i", 0.3328, 0, 0.3323], ["Ag", "4i", 0.3896, 0, 0.723], ["Si", "4i", 0.0493, 0, 0.398], ["Si", "4i", 0.2783, 0, 0.9454]], "relaxed_in": "r²SCAN", "before_relaxation": {"source": "a calculated one from the Alexandria database", "space_group": "C2/m", "cell": {"a": 12.629, "b": 4.31, "c": 9.163, "beta": 94.8}, "sites": [["Ba", "2a", 0, 0, 0], ["Ba", "4i", 0.3329, 0, 0.3312], ["Ag", "4i", 0.3895, 0, 0.7227], ["Si", "4i", 0.049, 0, 0.3977], ["Si", "4i", 0.2771, 0, 0.9459]]}}, "values": {"formation_energy_eV_per_atom": -0.426, "energy_above_hull_meV_per_atom": 67, "cohesive_energy_eV_per_atom": 3.82, "band_gap_eV": 0.0, "states_at_fermi_level_per_eV_per_atom": 0.55, "unenhanced_sommerfeld_coefficient_mJ_per_K2_per_mol_of_atoms": 1.3, "density_g_per_cm3": 5.01, "volume_Å3_per_atom": 27.23, "magnetic_order": "ferromagnetic", "kind_of_order_is_decided_in_this_method": false, "net_moment_μB_per_formula_unit": 0.37, "dimensions_of_bonding": 3, "is_polar": false, "nearest_neighbours_Å": {"Si–Si": 2.32, "Ag–Si": 2.55, "Ba–Si": 3.48, "Ba–Ag": 3.51}, "neighbours": {"Ba1": "4 Ag at 3.51 Å, 8 Si (4 at 3.52, 2 at 3.58 and 2 at 3.64 Å) and 6 Ba (2 at 4.27 and 4 at 4.39 Å)", "Ba2": "8 Si at 3.48 to 3.67 Å, 4 Ag (2 at 3.53, 1 at 3.57 and 1 at 3.59 Å) and 6 Ba (2 at 4.27, 2 at 4.39 and 2 at 4.40 Å)", "Ag": "3 Si (2 at 2.55 and 1 at 2.56 Å) and 6 Ba at 3.51 to 3.59 Å", "Si1": "1 Si at 2.32 Å, 2 Ag at 2.55 Å and 6 Ba at 3.48 to 3.67 Å", "Si2": "2 Si at 2.49 Å, 1 Ag at 2.56 Å and 6 Ba (4 at 3.52, 1 at 3.55 and 1 at 3.58 Å)"}, "lowest_mixture_of_other_formulas": [{"formula": "Ba2AgSi3", "space_group": "Fddd", "share_of_atoms": 0.889, "formation_energy_eV_per_atom": -0.518, "structure_is_from": "the Materials Project"}, {"formula": "BaAg2", "space_group": "P6/mmm", "share_of_atoms": 0.111, "formation_energy_eV_per_atom": -0.291, "structure_is_from": "the Materials Project"}], "energy_above_that_mixture_meV_per_atom": 67}, "notes_on_the_results": {"notes": ["The BaAg₂ in the mixture lies 7 meV per atom below a measured form, which is in space group Imma (COD 2009180).", "The magnetic order is undecided, since no order with opposed spins was tried. DFT often gives a metal weak moments that the real one lacks, so this one's may not be real."]}, "run_times": {"relaxation_and_ground_state": ["The learned potential PET-MAD, first guess at the structure, which DFT may not use (9 atoms): 13 s on 4 vCPUs (Intel Xeon).", "r²SCAN single point, 4 runs (9 atoms): from 21 s (128 k-points, light settings) to 45 s (128 k-points, spin-polarised, light settings) on 4 vCPUs (Intel Xeon), summing to 2.2 min.", "r²SCAN single point (9 atoms, 384 k-points, spin-polarised): 14 s on 16 vCPUs (AMD EPYC).", "r²SCAN relaxation, 2 runs (9 atoms, spin-polarised): 20 s (162 k-points, 5 steps) and 26 s (384 k-points, 4 steps) on 16 vCPUs (AMD EPYC).", "r²SCAN single point with band energies (9 atoms, 384 k-points, bands at 252 k-points, spin-polarised): 19 s on 16 vCPUs (AMD EPYC).", "Together these used 31 vCPU-minutes."]}}